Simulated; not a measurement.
{"material": "amorphous Sn₇₁Zr₂₉ oxide", "family": "amorphous oxide semiconductors", "design": {"base": "Sn", "second": "Zr", "second_percent": 29, "third": null, "third_percent": 0, "fourth": null, "fourth_percent": 0}, "nominal_atomic_percent": {"O": 66.67, "Sn": 23.67, "Zr": 9.67}, "method": "One cell of this glass, which learned potentials quenched from the melt and DFT then relaxed. One cell's values scatter about the glass's. Springs kept the hot anions from pairing. So fast a quench leaves more disorder than a real glass has, and the composition may really crystallise or unmix. VASP then calculated the cells in r²SCAN+rVV10 at one k-point, without spin. A cell counts as relaxed if no force is over 0.15 eV/Å. A learned potential proposes how the ions follow a strain or a field, and directions in which it slides are pinned. That can leave one cell's modulus a fifth too high. The moduli are Voigt's averages, an upper bound. Neighbours are counted within 1.32 times the cation's usual distance to its three nearest anions, and their means are over the cations. The mean bond length averages each kind of bond's median. The formation energy is from the elements' crystals and molecules, whose runs had their own cutoff and k-meshes, with no correction. The electrons' responses are plain r²SCAN's. The spectrum is of independent electrons on a finer mesh, with the empty bands raised by HSE06's shift. Tauc's line is fitted where α is 30,000 to 200,000 per cm, and no gap is given where it ends well below the cells' lowest transitions. The index is at 633 nm, from ε∞ in a finite field, with that spectrum's dispersion.", "check_against_measurements": {"summary": "Against measurements on dense films and bulk glasses of oxides and oxynitrides, this method's mean error, and its root-mean-square error in a change, were: density 1% low and 5% (45 cases); Young's modulus 18% low and 21% (29 cases); index 1% high and 3% (34 cases); dielectric constant κ 3% low and 37% (76 cases); Tauc gap 13% low and 23% (31 cases, and 1 with no value). Over amorphous materials of all sorts, they were 1% high and 2% for 50 bond lengths, and 1% high and 13% for 53 coordination numbers. No formation energy or thermal conductivity was compared.", "properties": {"density": {"bar": "met", "least_change_taken_as_resolved": "12%"}, "Young's modulus": {"bar": "missed, with an error in a change of 21% (23% among films), against a bar of 11% and 64% for predicting no change", "least_change_taken_as_resolved": "26%"}, "refractive index": {"bar": "missed, with an error in a change of 4.1% among films, against a bar of 3.5% and 19% for predicting no change", "least_change_taken_as_resolved": "7%"}, "dielectric constant κ": {"bar": "missed, with an error in a change of 37% (45% among films), against a bar of 15% and 90% for predicting no change", "least_change_taken_as_resolved": "57%"}, "mean bond length": {"bar": "missed, with an error in a change of 2.7% among films, against a bar of 2% and 22% for predicting no change", "least_change_taken_as_resolved": "4%"}, "mean coordination number": {"bar": "missed, with an error in a change of 13% (15% among films), against a bar of 10% and 69% for predicting no change", "least_change_taken_as_resolved": "17%"}}}, "atoms_in_the_cell": {"O": 68, "Sn": 24, "Zr": 10}, "density_g_per_cm3": 6.331, "youngs_modulus_gpa": 154.752, "mean_coordination": 6.235, "mean_bond_length_angstrom": 2.098, "formation_energy_ev_per_atom": -2.309, "bulk_modulus_gpa": 135.255, "shear_modulus_gpa": 59.097, "failures": [], "structure_from_the_learned_potential": {"cubic_cell_side_angstrom": 10.843, "positions_angstrom": {"O": [[4.059, 6.843, 4.808], [2.104, 7.463, 0.751], [2.282, 6.262, 6.4], [5.812, 0.155, 10.659], [7.565, 7.229, 8.033], [5.385, 7.866, 9.877], [4.031, 5.965, 2.22], [6.084, 5.607, 5.795], [2.854, 1.612, 4.062], [9.145, 3.909, 0.907], [4.846, 5.101, 10.456], [7.17, 10.513, 5.763], [10.614, 8.878, 10.148], [1.747, 5.486, 9.03], [5.912, 1.192, 2.385], [0.78, 10.111, 1.773], [4.892, 8.835, 1.527], [0.045, 10.785, 3.95], [6.224, 1.15, 7.585], [10.292, 3.518, 9.473], [3.186, 0.548, 1.777], [2.138, 10.189, 10.417], [3.44, 3.844, 7.413], [7.372, 2.245, 10.74], [5.013, 0.483, 4.741], [10.008, 2.418, 2.856], [8.37, 2.383, 8.07], [7.264, 5.334, 0.136], [6.196, 3.0, 5.009], [9.261, 5.41, 3.239], [0.793, 3.353, 7.17], [1.172, 1.339, 9.201], [3.19, 1.071, 6.936], [0.421, 8.34, 5.495], [10.431, 6.776, 8.389], [7.019, 3.774, 2.588], [3.604, 3.88, 4.826], [3.903, 2.38, 10.028], [8.649, 3.575, 5.23], [5.665, 8.795, 7.048], [9.547, 1.152, 6.244], [8.298, 6.716, 5.192], [8.987, 9.128, 4.472], [7.485, 9.619, 2.088], [10.651, 5.957, 0.368], [4.438, 3.221, 1.919], [3.111, 8.743, 3.335], [6.13, 8.638, 4.326], [0.788, 2.495, 4.766], [9.746, 7.799, 2.374], [2.202, 4.483, 0.403], [0.645, 10.792, 7.197], [10.685, 5.442, 5.492], [8.078, 7.716, 0.072], [9.318, 0.429, 1.224], [9.503, 0.559, 9.371], [6.543, 6.296, 2.67], [0.853, 1.882, 0.947], [0.89, 4.271, 2.556], [7.003, 4.507, 8.477], [9.057, 9.142, 7.106], [4.189, 10.214, 8.586], [7.528, 9.704, 9.455], [4.518, 6.206, 8.052], [2.166, 8.307, 8.676], [3.203, 9.173, 6.429], [1.256, 6.801, 3.593], [7.996, 1.111, 3.83]], "Sn": [[6.503, 9.105, 0.303], [5.63, 4.846, 1.472], [9.574, 9.8, 2.58], [10.259, 10.148, 5.775], [6.59, 10.497, 3.722], [2.355, 7.905, 5.067], [4.615, 1.461, 0.753], [10.429, 1.835, 8.005], [4.106, 8.195, 8.209], [0.694, 5.425, 7.315], [4.723, 2.35, 3.798], [10.372, 3.898, 4.177], [4.932, 7.578, 3.156], [10.097, 7.097, 4.309], [6.277, 6.167, 9.215], [0.303, 3.781, 0.539], [0.977, 7.214, 9.917], [8.288, 3.76, 9.746], [4.899, 10.691, 6.658], [2.052, 5.84, 2.008], [2.247, 10.615, 8.357], [2.41, 2.626, 5.966], [7.354, 0.824, 9.259], [4.164, 5.33, 6.172]], "Zr": [[7.615, 1.787, 5.982], [1.166, 1.339, 2.954], [2.723, 9.446, 1.4], [3.37, 4.186, 9.478], [9.0, 8.353, 8.95], [8.849, 6.198, 1.301], [7.314, 4.92, 4.459], [7.4, 8.322, 6.098], [8.201, 2.125, 2.023], [0.201, 0.158, 10.731]]}}, "structure_relaxed_by_dft": {"cubic_cell_side_angstrom": 10.835, "positions_angstrom": {"O": [[4.051, 6.841, 4.794], [2.11, 7.452, 0.763], [2.277, 6.255, 6.393], [5.811, 0.156, 10.65], [7.564, 7.21, 8.028], [5.376, 7.862, 9.865], [4.032, 5.949, 2.225], [6.083, 5.638, 5.785], [2.851, 1.614, 4.059], [9.142, 3.887, 0.909], [4.839, 5.117, 10.455], [7.149, 10.502, 5.767], [10.606, 8.872, 10.144], [1.756, 5.488, 9.028], [5.917, 1.194, 2.378], [0.767, 10.101, 1.771], [4.889, 8.827, 1.524], [0.053, 10.779, 3.96], [6.216, 1.147, 7.583], [10.28, 3.556, 9.447], [3.178, 0.55, 1.773], [2.138, 10.197, 10.409], [3.451, 3.838, 7.397], [7.353, 2.254, 10.73], [5.012, 0.487, 4.738], [10.001, 2.407, 2.869], [8.352, 2.392, 8.061], [7.269, 5.328, 0.12], [6.179, 3.016, 5.005], [9.258, 5.395, 3.236], [0.803, 3.359, 7.173], [1.165, 1.352, 9.19], [3.191, 1.069, 6.928], [0.415, 8.33, 5.495], [10.413, 6.761, 8.397], [7.011, 3.772, 2.582], [3.594, 3.89, 4.808], [3.927, 2.38, 10.007], [8.643, 3.574, 5.236], [5.656, 8.768, 7.037], [9.534, 1.143, 6.255], [8.305, 6.709, 5.182], [8.97, 9.138, 4.469], [7.486, 9.614, 2.083], [10.651, 5.947, 0.384], [4.435, 3.221, 1.913], [3.101, 8.746, 3.336], [6.134, 8.628, 4.311], [0.79, 2.488, 4.78], [9.739, 7.79, 2.376], [2.21, 4.459, 0.404], [0.653, 10.762, 7.198], [10.681, 5.43, 5.497], [8.077, 7.713, 0.081], [9.305, 0.423, 1.221], [9.485, 0.58, 9.374], [6.547, 6.295, 2.653], [0.835, 1.878, 0.937], [0.903, 4.24, 2.563], [6.982, 4.499, 8.46], [9.043, 9.135, 7.103], [4.191, 10.202, 8.582], [7.518, 9.699, 9.434], [4.509, 6.189, 8.042], [2.163, 8.296, 8.678], [3.198, 9.164, 6.416], [1.258, 6.788, 3.589], [7.991, 1.115, 3.838]], "Sn": [[6.5, 9.098, 0.297], [5.628, 4.84, 1.467], [9.573, 9.79, 2.583], [10.252, 10.139, 5.779], [6.59, 10.489, 3.717], [2.349, 7.901, 5.063], [4.61, 1.459, 0.751], [10.419, 1.848, 7.996], [4.094, 8.182, 8.198], [0.691, 5.425, 7.321], [4.716, 2.345, 3.792], [10.371, 3.891, 4.186], [4.928, 7.572, 3.149], [10.102, 7.084, 4.306], [6.266, 6.163, 9.198], [0.305, 3.773, 0.524], [0.983, 7.21, 9.919], [8.273, 3.765, 9.734], [4.9, 10.672, 6.652], [2.053, 5.818, 2.008], [2.254, 10.628, 8.358], [2.416, 2.63, 5.969], [7.343, 0.828, 9.251], [4.164, 5.331, 6.154]], "Zr": [[7.603, 1.789, 5.975], [1.152, 1.355, 2.96], [2.717, 9.439, 1.406], [3.38, 4.188, 9.457], [8.997, 8.34, 8.944], [8.838, 6.186, 1.31], [7.315, 4.921, 4.457], [7.387, 8.306, 6.089], [8.195, 2.117, 2.015], [0.193, 0.152, 10.718]]}}, "run_times": ["melt and quench on the learned potential PET-MAD-S 1.6 (with VASP's single points, to correct its pressure), 6 runs (99 to 102 atoms): 2,226 to 7,748 s each on 16 vCPUs (AMD EPYC).", "r²SCAN+rVV10 relaxation in VASP, 6 runs (99 to 102 atoms): 267 to 2,973 s each on 16 vCPUs (AMD EPYC, Intel Xeon).", "r²SCAN response to a field in VASP, 4 runs (99 to 102 atoms): 1,867 to 3,401 s each on 16 vCPUs (AMD EPYC).", "r²SCAN+rVV10 force constants in VASP, 4 runs (99 to 102 atoms): 710 to 1,464 s each on 16 vCPUs (AMD EPYC, Intel Xeon).", "r²SCAN+rVV10 elastic constants in VASP, 6 runs (99 to 102 atoms): 942 to 1,558 s each on 16 vCPUs (AMD EPYC).", "HSE06 levels in VASP, 4 runs (99 to 102 atoms): 250 to 469 s each on 16 vCPUs (AMD EPYC).", "r²SCAN optical spectrum in VASP, 4 runs (99 to 102 atoms): 1,504 to 2,679 s each on 16 vCPUs (AMD EPYC)."]}